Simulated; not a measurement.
{"material": "amorphous In₈₅Sn₁₅ oxide", "nominal_atomic_percent": {"In": 33.01, "O": 61.17, "Sn": 5.83}, "how_its_cells_were_made": "The learned potential PET-MAD-S 1.6 cooled 6 melts of about 103 atoms (starting temperature 3000 to 3500 K) at 72 to 210 K/ps, with its pressure corrected to DFT's, to 45% of their starting temperature, and then to 300 K in a few ps. VASP, in r²SCAN+rVV10 without spin, then relaxed each glass's atoms and volume at 0 K. Springs kept the hot anions from pairing. So fast a quench leaves more disorder than a real glass has, and the composition may really crystallise or unmix.", "cell": "Number 2 of 6. One cell's values scatter about the glass's.", "atoms_in_the_cell": {"In": 34, "O": 63, "Sn": 6}, "structure": {"method": "A learned potential's quench, last relaxed in r²SCAN+rVV10 by our DFT code.", "cubic_cell_side_angstrom": 10.976, "positions_angstrom": {"In": [[0.42, 1.09, 9.05], [6.67, 3.68, 2.68], [5.46, 7.02, 4.89], [0.54, 8.5, 3.29], [5.39, 6.62, 1.78], [6.27, 0.89, 5.09], [0.74, 3.04, 5.56], [1.8, 3.87, 9.9], [7.33, 6.52, 7.89], [8.98, 9.25, 0.83], [3.45, 0.74, 10.62], [5.98, 0.61, 1.67], [10.18, 6.58, 5.81], [2.2, 6.78, 1.19], [9.93, 9.35, 8.19], [5.03, 9.47, 7.61], [0.93, 0.84, 1.52], [7.06, 1.24, 8.66], [5.81, 9.05, 10.66], [8.43, 6.8, 3.03], [2.03, 9.19, 9.28], [4.24, 6.4, 9.39], [4.79, 4.4, 6.98], [3.26, 3.74, 1.55], [2.0, 6.59, 7.12], [3.38, 1.84, 4.1], [10.7, 4.62, 2.23], [8.03, 5.56, 0.28], [5.61, 3.53, 10.11], [2.36, 5.46, 4.19], [8.08, 4.12, 5.55], [9.31, 1.21, 6.69], [9.52, 3.83, 8.58], [9.05, 2.23, 0.6]], "O": [[6.15, 10.45, 9.11], [9.83, 0.19, 1.32], [9.62, 8.42, 2.55], [6.56, 5.81, 3.41], [6.04, 8.75, 5.89], [9.72, 2.22, 4.87], [2.08, 8.76, 1.94], [7.35, 7.39, 1.12], [1.61, 7.34, 10.24], [7.41, 0.17, 6.69], [3.59, 5.68, 2.45], [2.64, 9.48, 4.68], [2.3, 2.11, 8.8], [10.56, 2.68, 10.19], [3.68, 6.16, 5.62], [2.23, 2.22, 0.51], [9.48, 5.22, 4.08], [10.07, 6.17, 0.73], [0.94, 10.24, 7.77], [8.62, 4.13, 1.68], [0.57, 8.13, 5.37], [5.17, 2.44, 8.21], [0.9, 6.38, 3.0], [7.93, 10.71, 4.13], [9.37, 0.38, 8.74], [5.89, 5.13, 8.77], [6.71, 2.89, 4.67], [4.29, 7.47, 0.2], [8.72, 5.81, 9.38], [4.65, 0.22, 6.3], [3.1, 5.13, 8.13], [5.03, 0.25, 3.54], [6.13, 4.76, 0.85], [4.4, 10.21, 0.95], [0.12, 10.71, 3.75], [7.69, 1.72, 2.26], [2.6, 0.54, 2.66], [4.9, 8.17, 3.17], [3.71, 2.93, 5.94], [9.91, 10.22, 6.12], [1.42, 4.75, 0.92], [6.39, 5.55, 6.17], [0.94, 5.21, 5.83], [3.29, 8.04, 8.01], [8.32, 8.33, 7.46], [7.18, 10.17, 0.73], [1.38, 10.79, 10.56], [10.58, 2.38, 2.27], [10.87, 2.5, 7.39], [9.05, 5.29, 6.93], [4.68, 2.89, 2.76], [8.05, 2.8, 7.36], [3.52, 10.71, 8.74], [0.34, 4.97, 8.97], [1.87, 3.43, 3.79], [1.88, 1.12, 5.82], [5.85, 7.8, 8.91], [9.93, 8.56, 10.12], [7.7, 2.78, 10.04], [3.74, 4.48, 10.58], [8.47, 7.6, 4.94], [0.12, 7.43, 7.9], [5.21, 1.75, 0.11]], "Sn": [[9.42, 0.89, 3.31], [1.03, 10.21, 5.63], [3.61, 9.73, 2.91], [8.0, 9.35, 5.72], [3.53, 1.44, 7.38], [10.67, 6.67, 9.82]]}}, "density": {"method": "The volume that VASP's r²SCAN+rVV10 gave after the learned potential's quench.", "known_error": "It was 4% from the measured density (root mean square) in 45 oxide glasses and dense films.", "g_per_cm3": 7.06}, "thermal_conductivity": {"method": "Calculated by the harmonic theory of Allen and Feldman, in r²SCAN+rVV10 without spin, by our plane-wave PAW DFT code. That relaxed the cell's atoms again at its volume, to 0.003 eV/Å, and found its force constants by perturbation theory, at 500 eV and Γ. They were interpolated to 4×4×4 wavevectors, with the long-ranged forces of the Born charges. A mode's diffusivity sums its couplings to the others by the heat flux, and we gave that sum's delta function a Gaussian's standard deviation of 0.98 meV, which is four spacings of the lower half of the modes. The modes have Bose–Einstein statistics, and the structure is frozen at every temperature. Anharmonicity, the long free paths of sound waves, any electrons' heat and a film's interfaces are left out.", "known_error": "It usually reads low, and it failed its check on films. For about 55 bulk oxide glasses at room temperature, it gave a median 0.8 of the measured value, and 0.65 to 1.1 for eight in ten. About a quarter of those were measured as diffusivities, which we multiplied by our own heat capacities. For 19 oxide and nitride films the median was 0.8 too, but that range was 0.5 to 1.6, and it predicted the changes between one laboratory's films no better than assuming none. In–Zn and In–Ga–Zn oxides read 0.45 to 0.75, and no oxide of Hf or Zr could be checked. Other temperatures are nearly unchecked, and the cold values can be much lower still, as Si₃N₄'s was at 100 K.", "cautions": ["Some of these results are doubtful; see the notes after them."], "at_300_k_w_per_m_k": 0.848, "along_x_y_and_z_at_300_k_w_per_m_k": [0.829, 0.877, 0.839], "by_temperature_w_per_m_k": {"100 K": 0.466, "150 K": 0.619, "200 K": 0.726, "250 K": 0.799, "300 K": 0.848, "400 K": 0.908, "500 K": 0.939, "600 K": 0.958}, "notes_on_the_results": {"cautions": ["In this cell, the Bragg reflections are near or over our limit for a glass, so there may be some crystalline order."]}}, "dielectric_response": {"method": "Perturbation theory in r²SCAN+rVV10 by our DFT code, on a shifted 2×2×2 mesh, with the ions' part from the harmonic modes at Γ. One soft mode can dominate that part in a cell.", "known_error": "These weren't themselves checked against measurements. In 356 oxide cells both constants were a median 2% above those of a method in VASP, whose static constant erred by about 25% against measured oxides. That one was 1.6 to 1.8 times too high for five of nine films with much La or Zr, and only 0.4 to 0.6 of the four highest measured constants, those of Nb₂O₅, SrTa₂O₆, LaLuO₃ and a bismuth borate.", "electronic_dielectric_constant": 4.63, "static_dielectric_constant": 18.5, "mean_born_charges_e": {"In": 3.32, "O": -2.18, "Sn": 4.12}}, "notes_on_the_results": {"remarks": ["2 of the 6 melts showed Bragg peaks at first, and ended amorphous only when cooled again, faster."]}, "run_times": ["r²SCAN+rVV10 relaxation, perturbation theory with a field and Allen–Feldman sums in our DFT code (103 atoms): 749 s on 16 vCPUs (AMD EPYC)."]}